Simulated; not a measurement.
{"formula": "K5La4Si4O16F", "space_group": "I-4", "property": "Seebeck coefficient against doping and temperature", "of": {"carriers": "holes"}, "method": {"name": "Boltzmann equation at a constant relaxation time, on HSE06's bands with spin–orbit coupling, as our own script fitted them to its levels and r²SCAN's", "program": "The DFT code and BoltzTraP2 26.3.1", "known_error": "In our only tests with gaps over 1 eV in r²SCAN, on three oxides and TiCoSb, whose gaps reach 2.2 eV, it fell short of all 14 measured coefficients, typically by a third."}, "notes": ["BoltzTraP2 interpolated the bands from 74 k-points that symmetry leaves distinct, and misses further points near the edges by about 3 meV.", "Each mass is that of one parabolic band with as many holes and the same conductivity or Seebeck coefficient.", "The values without an axis are for grains of all orientations side by side.", "While one sign of carrier conducts, the coefficient depends on how the relaxation time changes with energy, and not on its length. The second set of values has scattering in proportion to the density of states, which in doped crystals missed measurements by more, nearly always falling short, and sometimes had the wrong sign.", "Doping only moves the Fermi level in the static crystal's bands, which is crude at 10²¹ per cm³. Phonon drag and polarons are left out, and whether the crystal can be so doped or so heated isn't calculated.", "The remaining notes are on the crystal's structure and ground state.", "The gap in r²SCAN is typically 20 to 30% too narrow, by our tests."], "caution": "Some of these results are doubtful; see the notes after them.", "structure": {"cell": {"a": 12.515, "c": 5.537}, "sites": [["K", "2a", 0, 0, 0], ["K", "8g", 0.0928, 0.3971, 0.4996], ["La", "8g", 0.1179, 0.8147, 0.5141], ["Si", "8g", 0.1035, 0.2456, 0.0078], ["O", "8g", 0.0364, 0.2062, 0.245], ["O", "8g", 0.0494, 0.199, 0.7608], ["O", "8g", 0.1149, 0.3758, 0.9963], ["O", "8g", 0.1995, 0.7752, 0.9549], ["F", "2b", 0, 0, 0.5]], "relaxed_in": "r²SCAN", "starting_structure": "a calculated one from the Materials Project"}, "values": {"seebeck_coefficient_microvolt_per_K": null}, "ground_state": {"method": "r²SCAN", "program": "dft", "energy_above_hull_meV_per_atom": 0, "magnetic_order": "none"}, "notes_on_the_results": {"notes": ["The fit to HSE06's levels misses by more than our check allows. So the figures are only a guide, and aren't counted as this crystal's values.", "The holes are so heavy that they may hop rather than move in bands, which the calculation assumes.", "The bands are r²SCAN's, corrected by a fit to HSE06's own levels at 47 k-points. Near the edges the fit misses a point that is left out of it by about 44 meV, on average.", "The bands have a gap of 6.91 eV, against a gap of 5.52 eV in r²SCAN with spin–orbit coupling. HSE06 places f bands only roughly, so these results would be unreliable if the narrow f bands of La lay near a band edge, which this calculation doesn't tell.", "Within 0.3 eV of their top, the valence bands have maxima at a point near k = (0.5, 0.5, 0.25) (2 valleys, in one spin–orbit branch), at Γ (one valley), at a point near k = (0.5, 0.49, 0.26) (4 valleys, in one spin–orbit branch), at a point near k = (0.12, 0.72, 0.26) (2 valleys, in one spin–orbit branch, 0.04 eV lower) and further off at other points. Here k is in the reciprocal axes of the conventional cell. Near the conduction band's bottom the fit misses one of HSE06's own levels by 89 meV. Valleys with a barrier of under 15 meV between them count as one. Where the coupling parts the spins, a valley that is named for a point may lie beside it.", "The highest power factor is sought among the dopings of 10¹⁷ to 10²¹ per cm³ that give the coefficient the carriers' own sign, and leave the Fermi level within 0.5 eV of the gap. At 600 and 900 K it is still rising at one of those limits."]}, "run_times": {"this_property": ["r²SCAN+SOC single point with band energies, 6 runs (30 atoms, 24 k-points): from 42 s (bands at 3 k-points) to 1.9 min (bands at 44 k-points) on 16 vCPUs (Intel Xeon), summing to 7.5 min.", "Gaussian-process model of a hybrid's correction to the bands, 5 runs: 1 to 2 s each on 4 vCPUs (AMD EPYC), summing to 8 s.", "HSE06+SOC single point with band energies, 7 runs (30 atoms, 3×3×3 k-mesh, light settings): from 3.0 min to 14 min (both of those: bands at 6 k-points) on 16 vCPUs, summing to 56 min.", "BoltzTraP2, band interpolation and Boltzmann transport (30 atoms, 90 bands, 74 irreducible k-points): 19 s on 4 vCPUs (AMD EPYC).", "BoltzTraP2, band interpolation and search for valleys (30 atoms, 90 bands, 74 irreducible k-points): 8 s on 4 vCPUs (AMD EPYC).", "Together these used 17 vCPU-hours."]}}